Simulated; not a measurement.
{"material": "amorphous SiO₂/largely crystalline HfO₂ with an oxide layer of 75% B and 25% Ag", "family": "dipole layers between amorphous silica and largely crystalline hafnia", "design": {"dopant": "Ag", "codopant": "B", "share": 75}, "added_cations_1e14_per_cm2": {"Ag": 1.81, "B": 5.44}, "method": "Learned potentials made this structure. NEP89 quenched the two films, and PET-MAD relaxed them, and then, with every mass set to 25 u, melted the middle of the stack at 5000 K, held it at 3200 K for 4.5 ps, cooled it to 1400 K in 9 ps and then to 100 K, and relaxed it. r²SCAN at 500 eV (PAW, Γ point, dipole correction) then relaxed it for up to 12 steps, towards 0.12 eV/Å. Atoms tagged 0 stayed where the potentials put them, and those tagged 2 moved as one body. The undoped stacks' and crystalline oxides' values were calculated beforehand in the DFT code, with the same PAW files. A threshold shift is the vacuum step of a blank, which is the same stack with a layer of HfO₂, less this stack's.", "check_against_measurements": "This method missed its check: for six elements, differences between mean shifts were 0.32 V off, where 0.25 was allowed and predicting no change gives 0.44. That supports a large change's direction, and not its size. The other quantities are unchecked. No measured shift was compared for Ag. No measured shift was compared for B.", "limits": "There is no silicon channel, gate metal or fixed charge, and the layer was put at the interface by hand. The potentials have no explicit long-range electrostatics. PET-MAD's energies favour large dipoles more than r²SCAN's do, so it probably exaggerates differences between layers. The slab's free faces can set its gap. The melt's height is fixed by an assumed volume for each oxide, which the added thickness mostly repeats.", "note": "This is one small glass. Its step scatters from glass to glass by 0.6 to 1.2 V, depending on the layer, so only the mean of many is a prediction. A state's shares are as the DFT code divides it among the atoms, and another division would give other shares.", "zero_of_the_shifts": "The blank only adds HfO₂ to HfO₂, which should shift nothing, yet its vacuum step lies 0.26 ± 0.05 V from that of the stack with no layer, for an unknown cause. So the zero of these shifts is unsure by about that much, and those from the blank were mostly more negative than the measured ones.", "threshold_shift_of_all_cells_V": {"mean": -0.613, "standard_error": 0.095, "cells": 127, "mean_from_the_stack_with_no_layer": -0.352}, "r2SCAN": {"vacuum_step_hafnia_less_silica_eV": -2.014, "slab_gap_eV": 3.424, "highest_filled_state_shares": {"O": 0.39, "Si": 0.0, "Hf": 0.03, "B": 0.01, "Ag": 0.57}, "lowest_empty_state_shares": {"O": 0.4, "Si": 0.0, "Hf": 0.6, "B": 0.0, "Ag": 0.0}, "threshold_shift_V": 0.52, "largest_force_left_eV_per_angstrom": 0.641, "dopants": {"Ag": {"effective_coordination_number": 3.97, "oxygen_bond_angstrom": 2.458, "share_of_its_oxygens_on_Si": 0.38, "share_of_its_oxygens_on_Hf": 0.5}, "B": {"effective_coordination_number": 2.97, "oxygen_bond_angstrom": 1.374, "share_of_its_oxygens_on_Si": 0.0, "share_of_its_oxygens_on_Hf": 0.88}}, "Si_O_Si_bridges": 48, "oxygens_on_one_Si": 1, "O_O_bonds": 0}, "HSE06_on_that_structure": {"vacuum_step_hafnia_less_silica_eV": -2.122, "slab_gap_eV": 4.612}, "structure_from_the_learned_potentials": {"cell_angstrom": [10.5, 10.5, 29.0], "elements": "O Si Si O O Si Si O O Si O O Si O O O O O Si O O O O O O O O O Si O O Si O O O Si Si O O O Si O O O Si O O Si O O Si Si Si O Si O O O O Si O O Si Si Si O Si Si O O O O Hf Hf O Hf Hf O O O Hf Hf O O O O O O O O O O Hf O O O Hf Hf Hf O O O O O O Hf O Hf O O O O O O O O O Hf Hf Hf O O O Hf O O O Hf O O Hf Hf Hf O O Hf O O Hf O O Hf O Hf B Ag B O O O O O B O O B O O B O Ag B", "tags": "100010111110100100110000101010101110111100001000010111000110101000100110121112112212122212122221121221112221121211222221211111121211212222111122111111111111111111", "positions_angstrom": [[10.337, 0.248, 9.923], [2.773, 7.508, 6.26], [5.548, 6.995, 7.065], [3.584, 1.217, 8.006], [2.604, 1.301, 10.334], [3.217, 6.475, 8.771], [10.358, 4.929, 10.761], [2.968, 2.778, 12.43], [4.432, 9.984, 10.088], [4.664, 9.653, 11.687], [8.104, 2.553, 9.362], [2.497, 7.604, 7.86], [2.508, 1.239, 11.944], [8.548, 8.969, 6.103], [0.393, 4.509, 6.839], [9.998, 8.219, 12.994], [6.854, 7.806, 7.576], [10.115, 5.268, 9.202], [3.971, 0.959, 9.524], [4.477, 8.062, 12.015], [9.142, 8.653, 8.673], [6.147, 5.694, 6.303], [2.276, 0.732, 5.873], [8.913, 0.657, 7.64], [1.298, 4.125, 10.948], [10.33, 0.14, 5.495], [9.592, 2.298, 11.336], [8.212, 4.478, 7.546], [10.115, 0.813, 11.424], [4.796, 1.503, 5.723], [8.902, 4.495, 11.296], [2.027, 4.667, 6.793], [2.943, 6.812, 10.288], [8.885, 10.443, 12.103], [5.145, 1.98, 9.95], [0.05, 9.358, 9.093], [5.382, 3.588, 9.751], [3.627, 0.169, 12.479], [6.176, 10.02, 12.156], [1.981, 7.86, 12.469], [6.69, 4.342, 7.004], [7.545, 0.778, 5.379], [4.416, 7.71, 6.108], [2.776, 3.269, 6.383], [7.416, 0.36, 11.542], [5.593, 3.934, 8.146], [2.401, 5.958, 5.825], [9.656, 5.201, 7.655], [9.346, 6.672, 7.044], [7.215, 1.955, 11.916], [8.824, 0.057, 6.108], [2.822, 4.169, 11.5], [0.492, 7.772, 11.803], [0.614, 8.431, 10.315], [1.202, 10.078, 6.2], [2.55, 5.073, 8.281], [4.798, 6.534, 8.425], [0.158, 6.236, 11.609], [3.963, 4.182, 10.335], [6.364, 1.635, 6.136], [6.585, 4.01, 10.726], [6.475, 1.238, 7.718], [8.095, 3.102, 10.938], [3.366, 1.736, 6.49], [7.773, 1.135, 8.702], [0.888, 9.844, 7.791], [3.217, 7.039, 11.854], [8.456, 7.984, 7.368], [6.737, 3.186, 5.891], [3.227, 5.491, 12.426], [7.423, 0.126, 9.926], [1.851, 8.677, 5.607], [4.611, 3.21, 19.463], [4.623, 2.212, 23.195], [6.376, 4.856, 19.824], [8.412, 3.004, 19.592], [1.04, 8.726, 19.476], [2.872, 1.064, 23.619], [1.474, 2.028, 17.821], [5.201, 5.44, 15.608], [2.87, 10.13, 22.092], [6.375, 10.128, 22.09], [7.428, 2.948, 15.832], [4.623, 3.465, 21.613], [4.585, 9.743, 17.985], [6.375, 8.756, 23.56], [9.873, 8.754, 23.571], [8.134, 8.717, 21.608], [6.343, 7.29, 20.047], [2.87, 6.316, 23.62], [6.416, 9.836, 19.92], [4.623, 0.741, 21.804], [9.87, 4.875, 22.096], [8.122, 5.993, 21.8], [6.374, 1.063, 23.618], [2.908, 9.87, 20.008], [8.163, 8.442, 19.515], [4.622, 7.463, 23.192], [2.945, 5.833, 18.163], [1.114, 8.717, 21.608], [8.125, 3.467, 21.611], [9.755, 9.698, 19.984], [3.769, 8.374, 15.115], [1.433, 9.774, 17.891], [1.122, 0.744, 21.803], [2.869, 4.876, 22.098], [4.621, 5.99, 21.805], [1.151, 3.211, 19.42], [7.805, 6.415, 18.573], [6.374, 3.505, 23.566], [2.662, 6.794, 16.413], [8.125, 0.744, 21.8], [2.904, 2.106, 19.896], [4.8, 6.996, 18.031], [1.121, 3.466, 21.616], [2.868, 8.756, 23.56], [6.372, 6.315, 23.619], [8.125, 2.211, 23.194], [6.372, 4.877, 22.095], [5.112, 7.349, 16.111], [4.624, 8.715, 21.608], [8.931, 9.429, 15.806], [9.72, 6.47, 16.087], [6.235, 0.597, 18.193], [4.353, 4.323, 17.543], [10.044, 2.037, 19.761], [8.708, 3.884, 17.621], [8.124, 7.463, 23.191], [10.058, 7.442, 18.908], [9.868, 3.503, 23.57], [10.06, 8.041, 14.946], [2.86, 0.681, 18.384], [1.119, 7.464, 23.193], [3.028, 4.636, 19.87], [9.869, 6.311, 23.62], [9.873, 10.125, 22.094], [9.872, 1.06, 23.621], [1.12, 5.992, 21.804], [4.572, 8.451, 19.509], [2.677, 7.394, 19.403], [5.105, 3.054, 15.591], [9.726, 5.705, 17.913], [2.872, 3.506, 23.571], [1.122, 2.21, 23.198], [2.572, 7.904, 15.583], [5.386, 2.787, 12.975], [6.213, 2.223, 15.815], [1.113, 4.904, 18.047], [6.439, 2.187, 19.615], [7.603, 9.378, 17.757], [6.866, 8.212, 15.824], [1.388, 8.476, 15.294], [7.777, 9.023, 16.413], [9.766, 4.623, 19.901], [6.169, 0.936, 16.134], [8.124, 2.814, 16.978], [8.104, 1.688, 17.785], [1.003, 0.776, 12.317], [4.902, 4.279, 16.236], [4.56, 1.76, 18.043], [10.146, 0.587, 17.262], [6.768, 6.121, 19.433]]}, "structure_after_r2SCAN": {"cell_angstrom": [10.5, 10.5, 29.0], "elements": "O Si Si O O Si Si O O Si O O Si O O O O O Si O O O O O O O O O Si O O Si O O O Si Si O O O Si O O O Si O O Si O O Si Si Si O Si O O O O Si O O Si Si Si O Si Si O O O O Hf Hf O Hf Hf O O O Hf Hf O O O O O O O O O O Hf O O O Hf Hf Hf O O O O O O Hf O Hf O O O O O O O O O Hf Hf Hf O O O Hf O O O Hf O O Hf Hf Hf O O Hf O O Hf O O Hf O Hf B Ag B O O O O O B O O B O O B O Ag B", "tags": "100010111110100100110000101010101110111100001000010111000110101000100110121112112212122212122221121221112221121211222221211111121211212222111122111111111111111111", "positions_angstrom": [[10.309, 0.174, 10.01], [2.773, 7.508, 6.26], [5.548, 6.995, 7.065], [3.584, 1.217, 8.006], [2.551, 1.345, 10.323], [3.217, 6.475, 8.771], [10.296, 5.077, 10.794], [2.899, 2.823, 12.423], [4.408, 10.003, 10.064], [4.644, 9.714, 11.664], [8.08, 2.582, 9.326], [2.497, 7.604, 7.86], [2.479, 1.304, 11.94], [8.548, 8.969, 6.103], [0.393, 4.509, 6.839], [10.337, 8.789, 12.696], [6.854, 7.806, 7.576], [10.115, 5.268, 9.202], [3.933, 0.985, 9.531], [4.508, 8.12, 12.042], [9.142, 8.653, 8.673], [6.147, 5.694, 6.303], [2.276, 0.732, 5.873], [8.913, 0.657, 7.64], [1.286, 4.406, 11.09], [10.33, 0.14, 5.495], [9.634, 2.355, 11.24], [8.212, 4.478, 7.546], [10.067, 0.852, 11.451], [4.796, 1.503, 5.723], [8.871, 4.538, 11.324], [2.027, 4.667, 6.793], [3.023, 6.779, 10.309], [8.799, 10.625, 12.204], [5.123, 1.99, 9.958], [0.05, 9.358, 9.093], [5.346, 3.594, 9.733], [3.547, 0.176, 12.402], [6.132, 10.126, 12.168], [2.022, 7.695, 12.471], [6.69, 4.342, 7.004], [7.545, 0.778, 5.379], [4.416, 7.71, 6.108], [2.776, 3.269, 6.383], [7.355, 0.495, 11.571], [5.593, 3.934, 8.146], [2.401, 5.958, 5.825], [9.656, 5.201, 7.655], [9.346, 6.672, 7.044], [7.202, 2.094, 11.885], [8.824, 0.057, 6.108], [2.833, 4.213, 11.527], [0.598, 7.863, 11.671], [0.834, 8.398, 10.151], [1.202, 10.078, 6.2], [2.55, 5.073, 8.281], [4.798, 6.534, 8.425], [-0.144, 6.472, 11.574], [3.916, 4.167, 10.309], [6.364, 1.635, 6.136], [6.558, 4.08, 10.679], [6.475, 1.238, 7.718], [8.111, 3.146, 10.887], [3.366, 1.736, 6.49], [7.773, 1.135, 8.702], [0.888, 9.844, 7.791], [3.335, 7.006, 11.861], [8.456, 7.984, 7.368], [6.737, 3.186, 5.891], [3.444, 5.472, 12.452], [7.431, 0.177, 9.966], [1.851, 8.677, 5.607], [5.682, 4.96, 19.004], [5.689, 3.964, 22.738], [7.41, 6.617, 19.373], [9.488, 4.724, 19.149], [2.094, 10.496, 19.007], [3.938, 2.815, 23.162], [2.545, 3.785, 17.367], [6.092, 7.127, 15.084], [3.936, 11.881, 21.635], [7.441, 11.88, 21.633], [8.283, 4.807, 15.519], [5.688, 5.216, 21.156], [5.654, 11.501, 17.558], [7.441, 10.507, 23.103], [10.939, 10.506, 23.114], [9.199, 10.468, 21.152], [7.372, 9.052, 19.591], [3.936, 8.068, 23.163], [7.509, 11.599, 19.461], [5.689, 2.492, 21.347], [10.936, 6.626, 21.639], [9.188, 7.744, 21.343], [7.439, 2.815, 23.161], [3.956, 11.63, 19.549], [9.221, 10.203, 19.054], [5.688, 9.214, 22.735], [3.981, 7.574, 17.706], [2.18, 10.468, 21.152], [9.191, 5.218, 21.154], [10.815, 11.459, 19.523], [4.716, 10.208, 14.825], [2.525, 11.504, 17.404], [2.187, 2.495, 21.346], [3.935, 6.627, 21.641], [5.687, 7.742, 21.348], [2.221, 4.952, 18.963], [8.874, 8.168, 18.172], [7.44, 5.256, 23.109], [3.67, 8.475, 15.946], [9.19, 2.495, 21.343], [3.971, 3.854, 19.442], [5.843, 8.73, 17.55], [2.187, 5.217, 21.159], [3.934, 10.507, 23.103], [7.438, 8.066, 23.162], [9.19, 3.962, 22.737], [7.438, 6.628, 21.638], [6.083, 9.044, 15.614], [5.689, 10.467, 21.152], [9.941, 11.03, 15.287], [10.746, 8.178, 15.714], [7.304, 2.334, 17.728], [5.359, 6.045, 17.077], [11.12, 3.77, 19.319], [9.744, 5.637, 17.2], [9.19, 9.214, 22.734], [11.13, 9.196, 18.479], [10.934, 5.254, 23.113], [10.974, 9.571, 14.389], [3.928, 2.442, 17.92], [2.185, 9.215, 22.736], [4.101, 6.392, 19.425], [10.935, 8.062, 23.164], [10.938, 11.876, 21.637], [10.938, 2.811, 23.164], [2.186, 7.743, 21.348], [5.613, 10.187, 19.039], [3.725, 9.151, 18.927], [5.993, 4.726, 15.127], [10.775, 7.441, 17.521], [3.938, 5.257, 23.114], [2.187, 3.961, 22.741], [3.526, 9.613, 15.149], [5.762, 3.858, 12.908], [7.154, 3.981, 15.397], [2.16, 6.642, 17.627], [7.511, 3.938, 19.154], [8.666, 11.107, 17.278], [7.848, 9.876, 15.422], [2.324, 10.031, 14.713], [8.804, 10.68, 15.943], [10.82, 6.354, 19.469], [7.186, 2.68, 15.662], [9.102, 4.597, 16.568], [9.17, 3.429, 17.301], [0.961, 0.831, 12.388], [5.829, 5.986, 15.744], [5.635, 3.513, 17.597], [11.185, 2.242, 16.744], [7.81, 7.882, 18.995]]}, "run_times": ["melt and quench of 2 cells with the learned potential PET-MAD, 64 runs (162 atoms): 2,825 to 5,617 s each on 4 vCPUs (AMD EPYC, Intel Xeon).", "r²SCAN relaxation, 127 runs (162 atoms): 125 to 1,172 s each on 16 vCPUs (AMD EPYC, Intel Xeon).", "HSE06 single point, 4 runs (162 atoms): 470 to 717 s each on 16 vCPUs (AMD EPYC, Intel Xeon)."]}